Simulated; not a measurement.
{"formula": "Sr3Al3N5", "space_group": "P-1", "property": "large polarons", "method": {"name": "r²SCAN, by Fröhlich's model and Feynman's solution of it, from the band masses, the Born charges and the vibrations at Γ", "program": "dft", "known_error": "In our tests on six simple semiconductors and halides, the electrons' coupling lay within 20% of the value that follows from measurements in five (listed by Devreese, arXiv:cond-mat/0004497) and was half of it in CuCl (whose measured phonon we took from memory), and holes, edges of d or f bands and compounds of Pb, Bi or Po weren't tested."}, "notes": ["Masses are in electron masses, at the polar phonons' energy from each band edge, and α is the Fröhlich coupling. The model leaves out short-range forces, which can trap a carrier whatever its α.", "Here k is in the reciprocal vectors of the cell that is given.", "The remaining notes are on the crystal's structure and ground state.", "The gap in r²SCAN is typically 20 to 30% too narrow, by our tests."], "values": {"electron_frohlich_coupling": 1.37, "electron_polaron_binding_meV": 74, "electron_polaron_mass_m_e": 0.44, "hole_frohlich_coupling": 4.0, "hole_polaron_binding_meV": 223, "hole_polaron_mass_m_e": 7.8, "mean_longitudinal_polar_phonon_meV": 53}, "structure": {"cell": {"a": 5.729, "b": 7.249, "c": 8.57, "alpha": 108.91, "beta": 102.72, "gamma": 96.12}, "sites": [["Sr", "2i", 0.1638, 0.1556, 0.2083], ["Sr", "2i", 0.1693, 0.3582, 0.8787], ["Sr", "2i", 0.3115, 0.9229, 0.6085], ["Al", "2i", 0.2006, 0.4615, 0.5758], ["Al", "2i", 0.3891, 0.6144, 0.2912], ["Al", "2i", 0.4104, 0.8178, 0.9735], ["N", "2i", 0.1236, 0.5516, 0.387], ["N", "2i", 0.2706, 0.0194, 0.9111], ["N", "2i", 0.2815, 0.7197, 0.1213], ["N", "2i", 0.3249, 0.225, 0.5317], ["N", "2i", 0.4487, 0.6081, 0.7818]], "relaxed_in": "r²SCAN", "starting_structure": "a calculated one from the Materials Project"}, "ground_state": {"method": "r²SCAN", "program": "dft", "energy_above_hull_meV_per_atom": 0, "magnetic_order": "none"}, "notes_on_the_results": {"notes": ["ε∞ is 4.89 and ε₀ is 15.0, and 1/ε∞ − 1/ε₀, as a mean over directions, is 0.137. The longitudinal polar modes that screen most lie between 19 and 99 meV. One mean stands for them only roughly.", "Electrons, at Γ: the conductivity mass is 0.34, and α uses ⟨√m⟩² = 0.34. Summed over the polar modes, α is 1.37, and with a mean phonon of 53 meV the length √(ħ/2mω) is 14.4 Å. The polaron is bound by 74.1 meV, and its mass is 0.44.", "Holes, at a point near k = (0.12, 0.31, −0.5): the conductivity mass is 2.4, and α uses ⟨√m⟩² = 2.8. Summed over the polar modes, α is 4.00, and with a mean phonon of 53 meV the length √(ħ/2mω) is 5.1 Å. The polaron is bound by 223 meV, and its mass is 7.8. With the band's anisotropy, the coupling is taken to add to the polaron's mass as α = 4.62 would in a round band. By direction and band, the masses run from about 1.2 to 7.4 or more, so one mass stands for them only roughly. So heavy a carrier, with so short a length, may really be a small polaron, which this model doesn't describe. At 0.50 Å⁻¹ from this edge the band is still within 0.05 eV of it, where even the heaviest fitted mass would put it 0.13 eV away. So the band is flatter along that way than the model takes it to be, or has another valley there, and these carriers' values are rough."]}, "run_times": {"this_property": ["r²SCAN DFPT Γ-point phonons, permittivity and Born charges with their ground state (22 atoms, 54 k-points, further k-points of its own for the field's response): 6 s on one H100 GPU.", "r²SCAN single point with band energies, 4 runs (22 atoms, 36 k-points): from 7 s (bands at 15 k-points) to 20 s (bands at 393 k-points) on 16 vCPUs (Intel Xeon), summing to 55 s.", "r²SCAN single point with band energies (22 atoms, 36 k-points, bands at 1 k-point): 13 s on 4 vCPUs (Intel Xeon).", "Together these used 16 vCPU-minutes and 6 s of an H100."]}}